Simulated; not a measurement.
{"formula": "Au2SiBi", "space_group": "R-3m", "property": "plasma frequency and Fermi velocity", "method": {"name": "r²SCAN", "program": "The DFT code and BoltzTraP2 26.3.1", "known_error": "In our tests on 28 metals, its plasma frequencies missed the measured ones by 13% in the median and were mostly too high, most of all in the magnets Fe and FeSn, at 1.7 and 2.6 times the measured."}, "notes": ["BoltzTraP2 interpolated the bands from 663 irreducible k-points. The sums over the Fermi surface are at 300 K, without spin–orbit coupling. The plasma frequency is Drude's, unscreened. All electrons are taken to have one mean free path λ, which isn't calculated. Correlations that make electrons heavier are left out."], "structure": {"cell": {"a": 4.011, "c": 18.177}, "sites": [["Au", "6c", 0, 0, 0.2718], ["Si", "3a", 0, 0, 0], ["Bi", "3b", 0, 0, 0.5]], "relaxed_in": "r²SCAN", "starting_structure": "a calculated one from the Alexandria database"}, "values": {"plasma_frequency_eV": 8.11, "rms_fermi_velocity_1e5_m_per_s": 11.6, "resistivity_times_mean_free_path_1e-16_ohm_m2": 9.0, "lowest_plasma_frequency_eV": 7.54, "highest_plasma_frequency_eV": 8.38, "resistivity_times_mean_free_path_along_best_axis_1e-16_ohm_m2": 8.59, "resistivity_times_mean_free_path_along_worst_axis_1e-16_ohm_m2": 9.96}, "ground_state": {"method": "r²SCAN", "program": "dft", "energy_above_hull_meV_per_atom": 94, "magnetic_order": "none"}, "notes_on_the_results": {"notes": ["The plasma frequency is 8.38 eV in the ab plane and 7.54 along c, with a root mean square of 8.11. On their own k-mesh, these sums have 0.39 states per eV and atom at the Fermi level.", "The resistivity times λ is 8.59 × 10⁻¹⁶ Ω m² in the ab plane and 9.96 along c, with a harmonic mean of 9.00."]}, "run_times": {"this_property": ["r²SCAN single point with band energies, 4 runs (4 atoms, 500 k-points): from 18 s to 49 s (both of those: bands at 320 k-points) on 4 vCPUs (Intel Xeon), summing to 2.0 min.", "r²SCAN single point with band energies (4 atoms, 500 k-points, bands at 663 k-points): 4 s on 16 vCPUs (AMD EPYC).", "BoltzTraP2, band interpolation and Boltzmann transport, 3 runs (4 atoms, 4 bands): from 11 s (663 irreducible k-points) to 14 s (264 irreducible k-points) on 4 vCPUs (AMD EPYC), summing to 39 s.", "Together these used 12 vCPU-minutes."]}}